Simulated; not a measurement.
{"material": "amorphous SiO₂/largely crystalline HfO₂ with an oxide layer of 75% Hg and 25% Ta", "family": "dipole layers between amorphous silica and largely crystalline hafnia", "design": {"dopant": "Hg", "codopant": "Ta", "share": 25}, "added_cations_1e14_per_cm2": {"Hg": 5.44, "Ta": 1.81}, "method": "Learned potentials made this structure. NEP89 quenched the two films, and PET-MAD relaxed them, and then, with every mass set to 25 u, melted the middle of the stack at 5000 K, held it at 3200 K for 4.5 ps, cooled it to 1400 K in 9 ps and then to 100 K, and relaxed it. r²SCAN at 500 eV (PAW, Γ point, dipole correction) then relaxed it for up to 12 steps, towards 0.12 eV/Å. Atoms tagged 0 stayed where the potentials put them, and those tagged 2 moved as one body. The undoped stacks' and crystalline oxides' values were calculated beforehand in the DFT code, with the same PAW files. A threshold shift is the vacuum step of a blank, which is the same stack with a layer of HfO₂, less this stack's.", "check_against_measurements": "This method missed its check: for six elements, differences between mean shifts were 0.32 V off, where 0.25 was allowed and predicting no change gives 0.44. That supports a large change's direction, and not its size. The other quantities are unchecked. No measured shift was compared for Hg.", "limits": "There is no silicon channel, gate metal or fixed charge, and the layer was put at the interface by hand. The potentials have no explicit long-range electrostatics. PET-MAD's energies favour large dipoles more than r²SCAN's do, so it probably exaggerates differences between layers. The slab's free faces can set its gap. The melt's height is fixed by an assumed volume for each oxide, which the added thickness mostly repeats.", "note": "This is one small glass. Its step scatters from glass to glass by 0.6 to 1.2 V, depending on the layer, so only the mean of many is a prediction. A state's shares are as the DFT code divides it among the atoms, and another division would give other shares.", "zero_of_the_shifts": "The blank only adds HfO₂ to HfO₂, which should shift nothing, yet its vacuum step lies 0.26 ± 0.05 V from that of the stack with no layer, for an unknown cause. So the zero of these shifts is unsure by about that much, and those from the blank were mostly more negative than the measured ones.", "left_out_of_the_mean_because": "the gap was under 0.2 eV", "r2SCAN": {"vacuum_step_hafnia_less_silica_eV": -1.286, "slab_gap_eV": 0.052, "highest_filled_state_shares": {"Si": 0.02, "O": 0.76, "Hf": 0.01, "Hg": 0.2, "Ta": 0.0}, "lowest_empty_state_shares": {"Si": 0.01, "O": 0.76, "Hf": 0.01, "Hg": 0.21, "Ta": 0.0}, "threshold_shift_V": -0.257, "largest_force_left_eV_per_angstrom": 0.098, "dopants": {"Hg": {"effective_coordination_number": 2.21, "oxygen_bond_angstrom": 2.069, "share_of_its_oxygens_on_Si": 0.5, "share_of_its_oxygens_on_Hf": 0.42}, "Ta": {"effective_coordination_number": 5.16, "oxygen_bond_angstrom": 1.953, "share_of_its_oxygens_on_Si": 0.18, "share_of_its_oxygens_on_Hf": 0.73}}, "Si_O_Si_bridges": 43, "oxygens_on_one_Si": 10, "O_O_bonds": 0}, "structure_from_the_learned_potentials": {"cell_angstrom": [10.5, 10.5, 29.0], "elements": "Si O Si Si Si O O O O Si O O Si O O O O O Si O O Si O O Si Si O Si O Si O O O O Si O O Si O Si O O O Si Si O Si Si Si O Si O O O Si O O O O O O O O Si O O O O O Si O O Hf O Hf O O O O O O Hf O O O Hf Hf O Hf O O Hf Hf Hf O O Hf O Hf O O Hf Hf Hf O Hf O O O Hf O O Hf Hf Hf O O O O O O Hf O O Hf O O O O O O O O O O Hf O O Hf Hf O O O O Hg Ta O O O O O Hg O O O O Hg O O Hg Hg Ta Hg", "tags": "0000100111000100000111001101100111011011100001101100001110011011110010002212121222122121222221112111211221222211221221211221112222211111121111111111111111111111111", "positions_angstrom": [[8.664, 9.329, 6.107], [10.185, 8.838, 6.046], [7.684, 6.596, 5.96], [7.259, 2.282, 8.386], [8.171, 9.272, 12.603], [2.057, 10.131, 6.028], [5.978, 1.662, 7.592], [2.485, 5.808, 11.096], [4.565, 7.281, 11.802], [2.703, 2.332, 9.058], [9.453, 3.037, 5.113], [3.985, 9.291, 7.503], [4.941, 5.082, 6.133], [10.1, 10.062, 9.593], [10.035, 4.465, 7.362], [1.264, 8.725, 8.092], [8.048, 9.364, 7.627], [1.68, 3.224, 8.159], [7.469, 8.053, 8.426], [4.325, 9.652, 12.866], [3.603, 7.285, 9.297], [2.794, 3.091, 14.697], [6.226, 5.941, 5.617], [8.746, 0.332, 5.496], [5.196, 4.29, 9.044], [3.901, 6.4, 10.625], [8.416, 2.32, 7.27], [8.545, 10.245, 9.981], [4.129, 3.103, 9.166], [5.539, 1.998, 6.046], [4.389, 0.881, 5.776], [0.11, 5.917, 12.196], [0.573, 7.608, 10.276], [7.8, 1.107, 9.412], [3.386, 0.126, 6.817], [2.123, 2.233, 10.581], [0.408, 5.041, 9.733], [2.026, 5.938, 5.98], [6.655, 8.725, 12.415], [5.152, 8.816, 11.774], [6.725, 3.658, 9.055], [6.88, 1.986, 5.123], [7.811, 8.13, 5.358], [4.512, 8.522, 8.804], [0.859, 4.606, 8.276], [7.864, 1.297, 16.716], [1.184, 2.31, 11.986], [1.22, 8.806, 6.47], [0.906, 6.126, 10.81], [5.004, 5.246, 10.326], [9.922, 4.499, 5.733], [8.8, 5.603, 5.338], [1.813, 5.718, 7.581], [5.887, 7.891, 8.286], [10.403, 7.241, 13.118], [0.758, 0.824, 12.448], [9.911, 6.791, 14.571], [4.932, 5.23, 7.736], [3.539, 5.602, 5.515], [2.214, 9.713, 10.281], [2.057, 2.984, 13.238], [0.9, 5.006, 5.217], [5.012, 9.306, 10.202], [0.928, 9.072, 9.63], [7.892, 8.677, 9.867], [8.388, 0.001, 11.582], [4.967, 3.49, 5.822], [1.839, 7.519, 5.727], [2.256, 1.924, 15.808], [8.409, 1.913, 5.699], [7.998, 6.759, 7.574], [3.024, 1.074, 8.061], [6.215, 5.251, 22.361], [7.326, 3.501, 22.071], [4.526, 10.462, 19.752], [10.048, 10.499, 21.873], [8.284, 10.178, 19.282], [7.657, 1.752, 23.885], [6.077, 0.549, 14.657], [4.848, 1.749, 23.837], [10.047, 3.494, 21.869], [3.55, 10.498, 23.46], [0.488, 8.725, 20.055], [2.078, 10.498, 22.068], [7.328, 0.003, 22.071], [1.89, 8.72, 18.021], [0.963, 1.748, 22.35], [8.138, 6.364, 16.727], [0.965, 8.748, 22.353], [2.406, 8.75, 23.882], [2.405, 1.751, 23.876], [8.802, 3.499, 23.458], [0.964, 5.247, 22.351], [10.404, 3.514, 19.686], [3.441, 1.689, 19.53], [3.274, 10.391, 17.502], [6.215, 8.753, 22.359], [8.174, 7.3, 19.273], [10.167, 0.181, 19.746], [3.757, 3.185, 17.674], [4.799, 0.001, 21.877], [4.424, 7.05, 19.672], [10.0, 6.768, 19.756], [8.802, 0.001, 23.46], [7.659, 5.25, 23.887], [3.718, 5.277, 16.964], [10.1, 1.75, 23.829], [4.849, 5.25, 23.836], [2.077, 6.998, 22.069], [6.212, 1.752, 22.36], [5.818, 7.138, 18.286], [5.89, 0.046, 18.281], [3.551, 6.998, 23.461], [3.548, 3.498, 23.46], [9.889, 7.62, 16.346], [10.045, 6.998, 21.869], [4.848, 8.748, 23.832], [5.942, 1.651, 20.285], [2.406, 5.248, 23.882], [4.36, 2.735, 14.557], [6.559, 3.397, 18.579], [8.804, 6.999, 23.461], [7.658, 8.755, 23.886], [0.826, 1.756, 20.366], [4.76, 3.455, 19.581], [3.702, 5.161, 19.25], [4.797, 6.999, 21.876], [10.1, 5.247, 23.826], [4.797, 3.499, 21.877], [2.078, 3.5, 22.064], [10.1, 8.744, 23.829], [1.312, 8.062, 13.177], [0.984, 0.24, 18.242], [3.168, 7.135, 17.827], [9.036, 2.036, 19.463], [7.084, 8.765, 18.378], [0.805, 5.263, 20.293], [7.327, 7.002, 22.076], [7.313, 1.529, 18.659], [7.127, 5.454, 18.396], [6.357, 8.961, 16.338], [5.902, 8.791, 20.226], [9.02, 4.902, 19.111], [0.376, 7.074, 18.019], [6.419, 6.693, 15.498], [7.502, 10.3, 15.64], [6.023, 5.306, 20.221], [4.344, 6.493, 15.271], [8.738, 9.14, 16.874], [1.007, 3.067, 18.08], [8.492, 9.838, 14.102], [4.422, 0.246, 15.81], [10.348, 3.146, 11.68], [2.556, 4.498, 15.48], [1.126, 8.644, 16.214], [3.318, 8.825, 19.746], [8.554, 3.045, 12.622], [5.649, 4.985, 16.971], [9.236, 8.098, 12.391], [2.45, 10.263, 12.481], [2.862, 7.304, 14.213], [2.343, 1.813, 17.735], [6.226, 2.916, 13.702]]}, "structure_after_r2SCAN": {"cell_angstrom": [10.5, 10.5, 29.0], "elements": "Si O Si Si Si O O O O Si O O Si O O O O O Si O O Si O O Si Si O Si O Si O O O O Si O O Si O Si O O O Si Si O Si Si Si O Si O O O Si O O O O O O O O Si O O O O O Si O O Hf O Hf O O O O O O Hf O O O Hf Hf O Hf O O Hf Hf Hf O O Hf O Hf O O Hf Hf Hf O Hf O O O Hf O O Hf Hf Hf O O O O O O Hf O O Hf O O O O O O O O O O Hf O O Hf Hf O O O O Hg Ta O O O O O Hg O O O O Hg O O Hg Hg Ta Hg", "tags": "0000100111000100000111001101100111011011100001101100001110011011110010002212121222122121222221112111211221222211221221211221112222211111121111111111111111111111111", "positions_angstrom": [[8.664, 9.329, 6.107], [10.185, 8.838, 6.046], [7.684, 6.596, 5.96], [7.259, 2.282, 8.386], [8.062, 9.294, 12.577], [2.057, 10.131, 6.028], [5.978, 1.662, 7.592], [2.432, 5.868, 11.121], [4.538, 7.282, 11.798], [2.691, 2.329, 9.046], [9.453, 3.037, 5.113], [3.985, 9.291, 7.503], [4.941, 5.082, 6.133], [10.057, 10.064, 9.564], [10.035, 4.465, 7.362], [1.264, 8.725, 8.092], [8.048, 9.364, 7.627], [1.68, 3.224, 8.159], [7.469, 8.053, 8.426], [4.11, 9.617, 12.828], [3.584, 7.298, 9.299], [2.532, 3.01, 14.617], [6.226, 5.941, 5.617], [8.746, 0.332, 5.496], [5.178, 4.286, 9.043], [3.867, 6.403, 10.624], [8.416, 2.32, 7.27], [8.503, 10.245, 9.962], [4.112, 3.097, 9.196], [5.539, 1.998, 6.046], [4.389, 0.881, 5.776], [0.017, 5.902, 12.16], [0.486, 7.613, 10.266], [7.775, 1.11, 9.414], [3.386, 0.126, 6.817], [2.051, 2.203, 10.55], [0.409, 5.029, 9.736], [2.026, 5.938, 5.98], [6.521, 8.833, 12.436], [5.041, 8.836, 11.769], [6.707, 3.652, 9.063], [6.88, 1.986, 5.123], [7.811, 8.13, 5.358], [4.512, 8.522, 8.804], [0.859, 4.606, 8.276], [7.607, 1.275, 16.613], [0.999, 2.28, 11.854], [1.22, 8.806, 6.47], [0.854, 6.137, 10.804], [4.955, 5.24, 10.326], [9.922, 4.499, 5.733], [8.8, 5.603, 5.338], [1.813, 5.718, 7.581], [5.887, 7.891, 8.286], [10.211, 7.2, 13.086], [0.566, 0.752, 12.236], [9.702, 6.719, 14.52], [4.932, 5.23, 7.736], [3.539, 5.602, 5.515], [2.141, 9.708, 10.284], [1.763, 2.921, 13.171], [0.9, 5.006, 5.217], [4.941, 9.336, 10.201], [0.846, 9.056, 9.605], [7.86, 8.679, 9.873], [8.345, 0.006, 11.562], [4.967, 3.49, 5.822], [1.839, 7.519, 5.727], [1.994, 1.856, 15.718], [8.409, 1.913, 5.699], [7.998, 6.759, 7.574], [3.024, 1.074, 8.061], [5.915, 5.194, 22.261], [7.026, 3.444, 21.971], [4.272, 10.384, 19.646], [9.748, 10.442, 21.773], [7.993, 10.132, 19.191], [7.357, 1.695, 23.785], [5.856, 0.438, 14.573], [4.548, 1.692, 23.737], [9.747, 3.437, 21.769], [3.25, 10.442, 23.36], [0.214, 8.67, 19.931], [1.778, 10.441, 21.968], [7.028, -0.054, 21.971], [1.622, 8.644, 17.953], [0.663, 1.691, 22.25], [7.822, 6.444, 16.712], [0.665, 8.692, 22.252], [2.106, 8.693, 23.782], [2.105, 1.694, 23.776], [8.502, 3.442, 23.358], [0.664, 5.19, 22.251], [10.149, 3.451, 19.589], [3.16, 1.61, 19.414], [3.028, 10.317, 17.399], [5.915, 8.696, 22.259], [7.876, 7.224, 19.257], [9.885, 0.129, 19.655], [3.535, 3.122, 17.567], [4.499, -0.056, 21.777], [4.154, 6.982, 19.59], [9.732, 6.717, 19.676], [8.502, -0.056, 23.36], [7.359, 5.193, 23.787], [3.428, 5.158, 16.902], [9.8, 1.693, 23.729], [4.549, 5.193, 23.735], [1.777, 6.942, 21.969], [5.912, 1.695, 22.26], [5.529, 7.058, 18.179], [5.634, -0.041, 18.145], [3.251, 6.941, 23.361], [3.248, 3.442, 23.36], [9.642, 7.616, 16.266], [9.745, 6.941, 21.769], [4.548, 8.691, 23.732], [5.658, 1.589, 20.157], [2.106, 5.192, 23.781], [4.089, 2.675, 14.412], [6.251, 3.357, 18.457], [8.504, 6.942, 23.36], [7.358, 8.698, 23.786], [0.54, 1.698, 20.257], [4.472, 3.363, 19.506], [3.446, 5.086, 19.122], [4.497, 6.942, 21.776], [9.8, 5.19, 23.726], [4.497, 3.442, 21.777], [1.778, 3.444, 21.964], [9.8, 8.687, 23.728], [1.1, 8.073, 13.163], [0.733, 0.191, 18.15], [2.875, 7.037, 17.702], [8.777, 1.988, 19.299], [6.832, 8.679, 18.294], [0.527, 5.212, 20.182], [7.027, 6.945, 21.976], [7.041, 1.468, 18.553], [6.89, 5.387, 18.387], [6.125, 8.865, 16.194], [5.615, 8.727, 20.104], [8.764, 4.853, 18.997], [0.093, 7.035, 17.92], [6.052, 6.686, 15.598], [7.317, 10.27, 15.559], [5.738, 5.256, 20.119], [4.066, 6.313, 15.156], [8.487, 9.14, 16.81], [0.781, 3.027, 17.988], [8.402, 9.872, 14.068], [4.21, 0.18, 15.75], [10.123, 3.026, 11.519], [2.286, 4.424, 15.408], [0.861, 8.623, 16.122], [3.045, 8.755, 19.627], [8.259, 2.918, 12.39], [5.469, 4.906, 16.785], [9.048, 8.054, 12.362], [2.253, 10.232, 12.424], [2.595, 7.253, 14.211], [2.068, 1.721, 17.65], [5.939, 2.796, 13.5]]}, "run_times": ["melt and quench of 2 cells with the learned potential PET-MAD, 64 runs (163 atoms): 2,090 to 4,747 s each on 4 vCPUs (AMD EPYC, Intel Xeon).", "r²SCAN relaxation, 121 runs (163 atoms): 178 to 1,068 s each on 16 vCPUs (AMD EPYC, Intel Xeon).", "HSE06 single point, 3 runs (163 atoms): 569 to 988 s each on 16 vCPUs (AMD EPYC, Intel Xeon)."]}